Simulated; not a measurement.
{"formula": "RhBiSb", "space_group": "P2_1/c", "property": "relaxed structure and formation energy", "method": {"name": "r²SCAN", "program": "dft", "known_error": "On compounds other than oxides and halides in our tests, it missed measured formation enthalpies by 0.06 eV per atom and volumes by 1.6% on average. Its competing phases and elements may have used any of our builds. Put on one zero, their energies agreed within 0.13 meV per atom in nine of ten, but about one magnetic run in fifty ended in another state."}, "notes": ["A learned potential took the relaxation's first steps, and DFT finished it. No distortion of lower symmetry was looked for, except any that an order of spins or orbitals brings, so the crystal may be unstable against one.", "The values with spin–orbit coupling rest on a further run, with no atom moved. All the others leave it out. In our tests on four compounds of Pb, formation energies lay 0.12 eV per atom below measured enthalpies on average without the coupling, and 0.03 below with it.", "The hull is built from a list of measured and predicted phases of these elements, in the same method. Most of those were relaxed by a learned potential and then loosely by DFT, which in a few left the potential's cell as it was.", "In our tests the cohesive energies of 22 transition metals missed by 0.4 eV per atom on average, and a compound carries its elements' errors in proportion.", "Without spin–orbit coupling, which lowers free atoms of Tl, Pb, Bi and Po, the cohesive energy is too high.", "The states at the Fermi level are averaged over about 0.1 eV.", "The formation energy is relative to fcc Rh, rhombohedral Bi and rhombohedral Sb."], "structure": {"cell": {"a": 6.564, "b": 5.801, "c": 7.582, "beta": 96.7}, "sites": [["Rh", "4e", 0.2145, 0, 0.1172], ["Bi", "4e", 0.4336, 0.7316, 0.8986], ["Sb", "4e", 0.0646, 0.1874, 0.3903]], "relaxed_in": "r²SCAN", "before_relaxation": {"source": "a calculated one from the Alexandria database", "space_group": "P2_1/c", "cell": {"a": 6.621, "b": 5.877, "c": 7.573, "beta": 97.17}, "sites": [["Rh", "4e", 0.2127, 0.0005, 0.1149], ["Bi", "4e", 0.4342, 0.7331, 0.8985], ["Sb", "4e", 0.0638, 0.1858, 0.3887]]}}, "values": {"formation_energy_eV_per_atom": -0.313, "energy_above_hull_meV_per_atom": 60, "cohesive_energy_eV_per_atom": 3.74, "band_gap_eV": 0.0, "states_at_fermi_level_per_eV_per_atom": 0.3, "unenhanced_sommerfeld_coefficient_mJ_per_K2_per_mol_of_atoms": 0.7, "density_g_per_cm3": 10.05, "volume_Å3_per_atom": 23.89, "magnetic_order": "none", "formation_energy_with_spin_orbit_eV_per_atom": -0.283, "band_gap_with_spin_orbit_eV": 0.0, "states_at_fermi_level_with_spin_orbit_per_eV_per_atom": 0.32, "dimensions_of_bonding": 3, "is_polar": false, "nearest_neighbours_Å": {"Rh–Sb": 2.57, "Rh–Bi": 2.78}, "neighbours": {"Rh": "3 Sb (1 at 2.57, 1 at 2.61 and 1 at 2.63 Å), 3 Bi (1 at 2.78, 1 at 2.79 and 1 at 2.80 Å) and 1 Rh at 3.15 Å", "Bi": "3 Rh (1 at 2.78, 1 at 2.79 and 1 at 2.80 Å) and 1 Bi at 3.17 Å", "Sb": "3 Rh (1 at 2.57, 1 at 2.61 and 1 at 2.63 Å) and 1 Sb at 2.92 Å"}, "shortest_distances_of_other_pairs_Å": {"Bi–Sb": 3.43}, "lowest_mixture_of_other_formulas": [{"formula": "RhBi3", "space_group": "Im-3", "share_of_atoms": 0.444, "formation_energy_eV_per_atom": -0.176, "structure_is_by_analogy": true}, {"formula": "RhSb2", "space_group": "P2_1/c", "share_of_atoms": 0.333, "formation_energy_eV_per_atom": -0.505, "structure_is_from": "the Materials Project"}, {"formula": "RhSb", "space_group": "Pnma", "share_of_atoms": 0.222, "formation_energy_eV_per_atom": -0.524, "structure_is_from": "the Materials Project"}], "energy_above_that_mixture_meV_per_atom": 49}, "notes_on_the_results": {"notes": ["The crystal lies 60 meV per atom above another structure of this formula, one built by analogy with a form of RhSbAs, in space group P2_1/c too but with its atoms arranged differently. That structure has a formation energy of −0.373 eV per atom and 23.5 Å³ per atom, and is listed with 12 atoms in its primitive cell. On its own mesh of k-points, that structure's gap is zero in r²SCAN.", "No lower state came from starting with parallel spins.", "It has no gap, as the valence and conduction bands overlap, by at least 0.65 eV.", "With spin–orbit coupling it has no gap, as the valence and conduction bands overlap by at least 0.50 eV. Without it there is none, as they overlap by at least 0.65 eV. The two overlaps come from different k-points, so a change in them needn't all be the coupling's."]}, "run_times": {"relaxation_and_ground_state": ["The learned potential PET-MAD, first guess at the structure, which DFT may not use (12 atoms): 11 s on 4 vCPUs (AMD EPYC).", "r²SCAN single point, 2 runs (12 atoms): 22 s (120 k-points, light settings) and 34 s (36 k-points, spin-polarised) on 4 vCPUs (Intel Xeon).", "r²SCAN single point, 3 runs (12 atoms): from 12 s (120 k-points, spin-polarised, light settings) to 18 s (336 k-points) on 16 vCPUs (Intel Xeon), summing to 44 s.", "r²SCAN relaxation (12 atoms, 150 k-points, 6 steps): 16 s on 16 vCPUs (Intel Xeon).", "r²SCAN single point with band energies, 3 runs (12 atoms, 160 k-points): from 12 s (bands at 243 k-points) to 28 s (bands at 25 k-points) on 16 vCPUs, summing to 52 s.", "r²SCAN single point with density of states (12 atoms, 75 k-points, 600-point k-mesh for the density of states): 14 s on 16 vCPUs (Intel Xeon).", "r²SCAN+SOC single point with density of states (12 atoms, 75 k-points, 600-point k-mesh for the density of states): 68 s on 16 vCPUs (Intel Xeon).", "r²SCAN+SOC single point with band energies (12 atoms, 75 k-points, bands at 16 k-points): 29 s on 16 vCPUs (Intel Xeon).", "Together these used 64 vCPU-minutes."]}}